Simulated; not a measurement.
{"film": "amorphous SiO₂ of ordinary density, built by bond switching", "guest": "Au", "method": "Plane-wave PAW DFT in our DFT code, at Γ, in fixed periodic cells with one added atom of the guest. Many starts were proposed by a learned potential, and r²SCAN found every structure here, with a cutoff of 330 eV, coarse grids and a held total spin. Energies are single points at those structures, with a free spin and the program's search for lower electronic states, in r²SCAN, r²SCAN+rVV10 and PBEsol at 570 eV, and in HSE06 and DD-PBE0 at 510 eV. (The cutoffs are smooth, and the program's warnings quote their upper ends, 10% higher.) Another method may prefer another site, spin or path than r²SCAN's. DD-PBE0 is PBE0 with 1/ε∞ of exact exchange, here 0.47. A full shell with a wide gap was tested for a magnetic state only in r²SCAN. There is no spin–orbit coupling, and no thermal or zero-point term. A cell's highest filled and lowest empty Kohn–Sham levels are given where they lie at the guest, shifted for its images, which can put them outside the gap.", "cells": "The film is modelled by 5 periodic cells, with no surface, which were chosen from 12 for a low energy and a wide gap. Each was built from chosen groups, with no dangling bond, by Wooten, Winer and Weaire's bond switching on our own rough springs, at a chosen 2.2 g/cm³, so its chemistry is assumed, and a deposited film has more defects. The learned potential PET-MAD-S 1.6 then relaxed each, with or without a brief anneal, and kept whichever of 50 or more local disturbances lowered it, and r²SCAN+rVV10 relaxed it to zero stress. This record uses 2 of them.", "check_against_measurements": "We found no measured energy of solution or charge level to check these against. Ten ions' bonds in silica, two silicate glasses and As₂Se₃ were a mean of 3.7% from those in X-ray absorption, and mostly too long, which missed our mark of 3%. The measured ions have compensating charges nearby, which these lack, and six are in a glass of another composition.", "known_errors": "Cells scatter by a median 0.14 eV, and in 10 trials another seed's first search moved the stablest energy by a mean of 0.15 eV (each about 6% of a typical one), and at worst by 0.65 eV. In cells four times as large, 9 energies at charge +1 moved by a mean of 0.02 eV (about 1%), 16 at +2 by 0.10 eV (2%), and 10 at higher charges by 0.25 eV (5%), and at worst by 0.53 eV. About a tenth of charged sites have a potential that is centred away from the guest, and can be further off. VASP's r²SCAN, at the same structures, differed from 21 energies of solution by a mean of 0.04 eV (1.5%). A search twice as hard found a site over 0.1 eV lower for 16 of 81 charges, and ended that much higher for 3. Real films have rarer and deeper sites, and other defects, than a few small cells do, and their density may differ.", "film_alone": {"atoms_in_a_cell": {"Si": 36, "O": 72}, "density_g_per_cm3": 2.27, "r²SCAN_permittivity_at_Γ_as_a_median_of_three_cells": {"static": 3.81, "optical": 2.13}, "gap_at_Γ_eV": {"r²SCAN": 6.45, "r²SCAN+rVV10": 6.32, "PBEsol": 5.72, "HSE06": 7.55, "DD-PBE0": 10.63}}, "definitions": "An energy of solution is that of moving one atom from its own crystal (fcc Au, relaxed in each semilocal method on a dense mesh), or from the vacuum, to the lowest site found in a cell. Any electrons go to or from the middle of that method's gap. A real contact sets another Fermi level, and each eV higher adds the charge × 1 eV, so a negative energy needn't mean that the metal dissolves. A charge is the whole cell's, and needn't be the guest's oxidation state. Its images are corrected by Kumagai and Oba's scheme. Charges from −1 to +3 were tried. A learned potential relaxed over 100 starts in a cell, in its voids and its bonds, and at each charge r²SCAN relaxed the lowest few and some others. The guest replaces no atom, so a slow reaction with the film could end lower. A charge has values only if r²SCAN leaves no loose electron, hole or spin in the film in at least half of the cells, though the film's own bonds may take up or give a pair of electrons. A level under 0 or over the gap lies in a band. Two of the film's atoms count as bonded up to 0.33 Å over their covalent radii's sum, unless both are Si, Ge, B or P and they share two or more N, O or C neighbours. A bond is listed as broken or made only if their distance also changes by over 0.5 Å, and a metal's contacts with metals, Si or Ge aren't listed.", "stablest_charge_at_mid-gap": {"r²SCAN": "0", "r²SCAN+rVV10": "0", "PBEsol": "+1", "HSE06": "+1", "DD-PBE0": "+1"}, "its_mean_energy_of_solution_eV": {"from_its_crystal": {"r²SCAN": 3.07, "r²SCAN+rVV10": 3.1, "PBEsol": 3.33}, "from_the_free_atom": {"r²SCAN": -0.36, "r²SCAN+rVV10": -0.72, "PBEsol": -0.4, "HSE06": -0.09, "DD-PBE0": -0.48}}, "references'_moments_μB": {"the_free_atom": 1.0}, "mean_charge_levels_over_the_valence_edge_eV": {"r²SCAN": {"+3/+2": -1.44, "+2/+1": -0.6, "+1/0": 3.12, "0/−1": 3.75}, "r²SCAN+rVV10": {"+3/+2": -1.42, "+2/+1": -0.57, "+1/0": 3.12, "0/−1": 3.71}, "PBEsol": {"+3/+2": -1.41, "+2/+1": -0.68, "+1/0": 3.02, "0/−1": 3.06}, "HSE06": {"+3/+2": -1.05, "+2/+1": 0.03, "+1/0": 4.02, "0/−1": 4.87}, "DD-PBE0": {"+3/+2": 0.06, "+2/+1": 1.73, "+1/0": 5.99, "0/−1": 7.08}}, "methods_agree_on": {"the_stablest_charge": false, "the_sign_from_its_crystal": true, "the_sign_from_the_free_atom": true}, "by_charge": {"−1": {"mean_from_its_crystal_eV": {"r²SCAN": 3.6, "r²SCAN+rVV10": 3.65, "PBEsol": 3.7}, "mean_from_the_free_atom_eV": {"r²SCAN": 0.17, "r²SCAN+rVV10": -0.17, "PBEsol": -0.04, "HSE06": 1.24, "DD-PBE0": 1.96}, "r²SCAN_lowest_sites": {"cell 1": {"from_its_crystal_eV": 3.35, "charge_correction_in_that_eV": 0.37, "film's_bonds_changed": {"broken": {"Si–O": 1}, "made": {"Si–O": 1}}, "neighbours_Å": "Si 2.21, O 2.27", "guest's_Bader_charge_e": -0.64, "cell's_moment_μB": 0, "highest_filled_level": {"over_the_film's_valence_edge_eV": 2.83, "share_on_the_guest": 0.65}, "atoms_within_3.6_Å_of_the_guest_xyz": "Si -0.01 2.21 0.05; O -0.28 -2.00 -1.04; O -1.39 2.65 -0.67; O 1.27 2.70 -0.83; Si -1.84 -2.28 -1.44; O 2.29 -2.29 -0.58; O 0.19 3.00 1.48; Si 1.04 -2.91 -1.39; O -2.85 -1.84 -0.27"}, "cell 2": {"from_its_crystal_eV": 3.85, "charge_correction_in_that_eV": 0.44, "film's_bonds_changed": "none", "neighbours_Å": "Si 2.41", "guest's_Bader_charge_e": -0.63, "cell's_moment_μB": 0, "highest_filled_level": {"over_the_film's_valence_edge_eV": 4.23, "share_on_the_guest": 0.64}, "atoms_within_3.6_Å_of_the_guest_xyz": "Si -2.40 -0.28 0.00; O 2.72 0.72 0.20; O -2.45 1.20 -0.80; O -2.14 -1.75 -0.79; O -0.39 0.51 2.83; O -2.61 -0.17 1.67; O 0.49 -2.42 -2.08; O 1.39 2.32 1.84; Si 0.02 2.07 2.64; O 2.64 -0.79 -1.98; Si 3.40 -0.49 -0.61; Si 2.66 2.18 0.87; Si -1.81 -0.23 3.06; Si 1.51 -1.46 -2.89"}}}, "0": {"mean_from_its_crystal_eV": {"r²SCAN": 3.07, "r²SCAN+rVV10": 3.1, "PBEsol": 3.49}, "mean_from_the_free_atom_eV": {"r²SCAN": -0.36, "r²SCAN+rVV10": -0.72, "PBEsol": -0.24, "HSE06": 0.15, "DD-PBE0": 0.2}, "r²SCAN_lowest_sites": {"cell 1": {"from_its_crystal_eV": 3.06, "film's_bonds_changed": "none", "neighbours_Å": "none (the nearest is O at 3.03)", "guest's_Bader_charge_e": 0.02, "cell's_moment_μB": 1.0, "guest's_Hirshfeld_moment_μB": 0.75, "highest_filled_level": {"over_the_film's_valence_edge_eV": 2.64, "share_on_the_guest": 0.73}, "lowest_empty_level": {"over_the_film's_valence_edge_eV": 3.71, "share_on_the_guest": 0.72}, "atoms_within_3.6_Å_of_the_guest_xyz": "O -0.49 -1.95 2.27; O -1.22 1.30 2.52; O -0.04 -1.46 -2.75; O -0.72 1.07 -2.86; O 1.31 0.54 3.01; O 2.47 -0.84 -2.26; Si -1.14 -0.43 -3.32"}, "cell 2": {"from_its_crystal_eV": 3.07, "film's_bonds_changed": "none", "neighbours_Å": "none (the nearest is O at 2.71)", "guest's_Bader_charge_e": 0.02, "cell's_moment_μB": 1.0, "guest's_Hirshfeld_moment_μB": 0.7, "highest_filled_level": {"over_the_film's_valence_edge_eV": 2.86, "share_on_the_guest": 0.68}, "lowest_empty_level": {"over_the_film's_valence_edge_eV": 3.88, "share_on_the_guest": 0.67}, "atoms_within_3.6_Å_of_the_guest_xyz": "O -2.42 -0.57 1.07; O 0.62 -2.04 -1.91; O 0.75 3.01 0.22; O 2.66 1.51 1.29; Si 2.29 2.47 0.07; O 2.54 -0.93 2.05; O 2.43 1.91 -1.46; O 2.54 -2.35 -0.23; O 1.21 0.54 -3.28; Si -3.33 0.79 0.91"}}}, "+1": {"mean_from_its_crystal_eV": {"r²SCAN": 3.17, "r²SCAN+rVV10": 3.14, "PBEsol": 3.33}, "mean_from_the_free_atom_eV": {"r²SCAN": -0.26, "r²SCAN+rVV10": -0.68, "PBEsol": -0.4, "HSE06": -0.09, "DD-PBE0": -0.48}, "r²SCAN_lowest_sites": {"cell 1": {"from_its_crystal_eV": 3.25, "charge_correction_in_that_eV": 0.38, "film's_bonds_changed": "none", "neighbours_Å": "O 2.15, O 2.17", "guest's_Bader_charge_e": 0.59, "cell's_moment_μB": 0, "highest_filled_level": {"over_the_film's_valence_edge_eV": -0.1, "share_on_the_guest": 0.72}, "lowest_empty_level": {"over_the_film's_valence_edge_eV": 3.79, "share_on_the_guest": 0.5}, "atoms_within_3.6_Å_of_the_guest_xyz": "O 1.09 -0.20 -1.84; O -1.23 -0.17 1.77; O 1.02 2.58 0.28; O -1.84 -2.31 0.27; O -0.54 -2.36 -1.92; Si 0.86 -1.77 -2.40; Si -1.96 -1.70 1.76; Si -0.56 0.74 3.05; O -0.35 2.21 2.45; Si 1.48 1.18 -2.76; O 0.81 -0.02 3.42; O 0.01 1.75 -3.12"}, "cell 2": {"from_its_crystal_eV": 3.08, "charge_correction_in_that_eV": 0.38, "film's_bonds_changed": "none", "neighbours_Å": "O 2.09, O 2.10", "guest's_Bader_charge_e": 0.58, "cell's_moment_μB": 0, "highest_filled_level": {"over_the_film's_valence_edge_eV": -0.32, "share_on_the_guest": 0.74}, "lowest_empty_level": {"over_the_film's_valence_edge_eV": 3.98, "share_on_the_guest": 0.49}, "atoms_within_3.6_Å_of_the_guest_xyz": "O -1.51 0.48 1.36; O 1.32 -0.85 -1.39; O -0.72 -0.17 -2.84; O -1.35 -2.24 1.37; Si -2.01 -0.98 2.12; Si 0.55 -1.14 -2.85; Si 2.34 -2.00 -0.71; O 1.36 -2.93 0.15; Si -2.43 1.92 1.29; O -2.36 2.60 -0.16; O 3.34 -1.17 0.20"}}}, "+2": {"mean_from_its_crystal_eV": {"r²SCAN": 6.99, "r²SCAN+rVV10": 6.87, "PBEsol": 6.87}, "mean_from_the_free_atom_eV": {"r²SCAN": 3.57, "r²SCAN+rVV10": 3.05, "PBEsol": 3.14, "HSE06": 3.65, "DD-PBE0": 3.1}, "r²SCAN_lowest_sites": {"cell 1": {"from_its_crystal_eV": 7.01, "charge_correction_in_that_eV": 1.58, "film's_bonds_changed": "none", "neighbours_Å": "O 2.08, O 2.11, O 2.23, O 2.28", "guest's_Bader_charge_e": 1.03, "cell's_moment_μB": 1.0, "guest's_Hirshfeld_moment_μB": 0.56, "lowest_empty_level": {"over_the_film's_valence_edge_eV": -0.51, "share_on_the_guest": 0.55}, "atoms_within_3.6_Å_of_the_guest_xyz": "O 0.17 1.90 0.81; O -0.26 -1.91 -0.86; O -2.04 -0.35 0.85; O 0.78 -0.08 -2.14; Si 0.26 -1.62 -2.42; Si -2.93 0.77 -0.01; O -2.60 0.65 -1.58; Si 0.02 -3.15 0.24; O -0.99 -2.67 1.40; Si 1.62 2.25 1.60; O -2.42 2.23 0.43; Si -2.44 -1.94 1.21; Si -1.11 3.05 0.86; Si 0.74 1.33 -3.02; O 1.58 -2.94 0.54; O -0.65 2.09 -2.65; O 2.82 1.89 0.62"}, "cell 2": {"from_its_crystal_eV": 6.97, "charge_correction_in_that_eV": 1.57, "film's_bonds_changed": "none", "neighbours_Å": "O 2.19, O 2.19, O 2.33, O 2.49", "guest's_Bader_charge_e": 1.04, "cell's_moment_μB": 1.0, "guest's_Hirshfeld_moment_μB": 0.56, "lowest_empty_level": {"over_the_film's_valence_edge_eV": -1.04, "share_on_the_guest": 0.56}, "atoms_within_3.6_Å_of_the_guest_xyz": "O 0.73 -0.97 -1.82; O -0.84 0.91 1.81; O -0.39 -2.20 0.63; O -0.42 2.45 -0.12; O -1.84 -1.05 -2.11; Si -1.41 2.40 1.20; O -2.76 -1.22 0.34; O 2.49 1.27 -1.22; Si -1.90 -2.17 1.31; O 1.99 -2.51 -0.05; Si 2.22 -1.79 -1.46; Si -0.51 -1.32 -2.98; Si 0.71 -3.42 0.32; Si -1.44 0.09 3.20; O -1.75 -1.40 2.71"}}}, "+3": {"mean_from_its_crystal_eV": {"r²SCAN": 11.65, "r²SCAN+rVV10": 11.45, "PBEsol": 11.13}, "mean_from_the_free_atom_eV": {"r²SCAN": 8.22, "r²SCAN+rVV10": 7.64, "PBEsol": 7.4, "HSE06": 8.48, "DD-PBE0": 8.35}, "r²SCAN_lowest_sites": {"cell 1": {"from_its_crystal_eV": 11.93, "charge_correction_in_that_eV": 3.52, "film's_bonds_changed": "none", "neighbours_Å": "O 2.01, O 2.05, O 2.05, O 2.06", "guest's_Bader_charge_e": 1.27, "cell's_moment_μB": 0, "lowest_empty_level": {"over_the_film's_valence_edge_eV": -2.01, "share_on_the_guest": 0.43}, "atoms_within_3.6_Å_of_the_guest_xyz": "O -0.16 -1.86 -0.75; O 0.32 1.85 0.83; O -1.77 -0.24 1.01; O 1.03 -0.03 -1.79; Si 0.48 -1.57 -2.29; Si -2.79 0.88 0.14; O -2.47 0.71 -1.42; O -0.77 -2.57 1.55; Si 0.20 -3.11 0.40; O -0.46 2.07 -2.43; Si -2.24 -1.88 1.39; Si 0.94 1.36 -2.80; O -2.28 2.33 0.57; Si 1.76 2.21 1.74; Si -0.92 3.08 0.98; O 1.76 -2.86 0.62"}, "cell 2": {"from_its_crystal_eV": 11.38, "charge_correction_in_that_eV": 2.83, "film's_bonds_changed": "none", "neighbours_Å": "O 2.19, O 2.19, O 2.32, O 2.49", "guest's_Bader_charge_e": 1.06, "cell's_moment_μB": 0.0, "guest's_Hirshfeld_moment_μB": 0.56, "atoms_within_3.6_Å_of_the_guest_xyz": "O 0.73 -0.97 -1.82; O -0.84 0.91 1.81; O -0.39 -2.20 0.63; O -0.43 2.45 -0.12; O -1.84 -1.06 -2.11; Si -1.41 2.39 1.20; O -2.76 -1.22 0.34; O 2.48 1.27 -1.22; Si -1.89 -2.16 1.32; Si 2.21 -1.79 -1.46; O 1.99 -2.52 -0.05; Si -0.52 -1.32 -2.98; Si 0.71 -3.41 0.32; Si -1.44 0.09 3.20; O -1.75 -1.40 2.72"}}}}, "doubts": ["Some of these results are doubtful; see the notes after them."], "notes_on_the_results": {"doubts": ["At charge +3 in cell 2, in r²SCAN, r²SCAN+rVV10, PBEsol, HSE06 and DD-PBE0, a hole lies in the film, or in a new bond between its anions.", "At charge +3 in cell 2, the state in r²SCAN, r²SCAN+rVV10, PBEsol, HSE06 and DD-PBE0 has a moment of about 0 μB, but the structure was found with 2.", "At charge +3 in cell 2, the program questions the state or energy in HSE06 (gap_may_close).", "At charge +3, the cells' sites rank quite differently in HSE06 and DD-PBE0 than in r²SCAN, so the mean there is probably too high, and its levels unsure."]}, "run_times": ["the guest's starting places, by geometry alone, 2 runs: 9 to 11 s each on 4 vCPUs (AMD EPYC 9755).", "relaxations with a learned potential, and not DFT, 20 runs (109 atoms): 3 to 17 s each on one shared H100.", "relaxations at each charge, in r²SCAN at the searches' cutoff, in our DFT code, 2 runs (109 atoms): 95 to 103 s each on one H100.", "single points in r²SCAN, then r²SCAN+rVV10, then PBEsol, with the search for lower states, in our DFT code, 12 runs (108 to 109 atoms): 51 to 299 s each on 8 vCPUs (AMD EPYC, AMD EPYC 9755).", "single points in HSE06, then DD-PBE0, with the search for lower states, in our DFT code, 2 runs (108 atoms): 14 to 21 s each on one H200.", "single points in HSE06, then DD-PBE0, with the search for lower states, in our DFT code, 10 runs (109 atoms): 17 to 48 s each on one H100.", "relaxations of the film with the guest taken out, in r²SCAN at the searches' cutoff, in our DFT code, 2 runs (108 atoms): 230 to 237 s each on 4 vCPUs (AMD EPYC 9755).", "the free atom in r²SCAN, in our DFT code (1 atoms): 26 s on 8 vCPUs (AMD EPYC).", "the free atom in r²SCAN+rVV10, in our DFT code (1 atoms): 33 s on 8 vCPUs (AMD EPYC).", "the free atom in PBEsol, in our DFT code (1 atoms): 16 s on 8 vCPUs (AMD EPYC).", "the free atom in HSE06, in our DFT code (1 atoms): 22 s on 8 vCPUs (AMD EPYC).", "the free atom in DD-PBE0, in our DFT code (1 atoms): 53 s on 8 vCPUs (AMD EPYC 9755).", "the guest's own crystal, relaxed in r²SCAN, in our DFT code (1 atoms): 10 s on 8 vCPUs (AMD EPYC).", "the guest's own crystal, relaxed in r²SCAN+rVV10, in our DFT code (1 atoms): 11 s on 8 vCPUs (AMD EPYC).", "the guest's own crystal, relaxed in PBEsol, in our DFT code (1 atoms): 8 s on 8 vCPUs (AMD EPYC)."]}